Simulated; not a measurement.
{"formula": "C8H12Ag2N4O6S", "space_group": "C2/c", "property": "spin–orbit splittings at the band edges", "method": {"name": "r²SCAN with spin–orbit coupling", "program": "dft", "known_error": "In our tests on 11 semiconductors with no atom heavier than tellurium, r²SCAN's split-off energies were typically 5% under the measured ones (in Carrier and Wei, arXiv:cond-mat/0403409), while its gaps are usually too narrow, and its spin splittings have had only one test against measurement (Sakano et al., arXiv:1205.3005)."}, "notes": ["The bands, and so the gap, were made self-consistent with spin–orbit coupling, with no atom moved.", "The crystal has an inversion, which with time reversal keeps every level twofold, so no band's spins are split.", "Coordinates of k are in the reciprocal axes of the conventional cell.", "The remaining notes are on the crystal's structure and ground state.", "r²SCAN+rVV10 puts Cu's and Ag's filled d levels too high, so such a compound's gap is typically 0.6 to 1.1 eV too narrow, and can close."], "structure": {"cell": {"a": 11.177, "b": 8.682, "c": 13.687, "beta": 105.69}, "sites": [["Ag", "8f", 0.0829, 0.1418, 0.4987], ["C", "8f", 0.1026, 0.319, 0.9129], ["C", "8f", 0.113, 0.395, 0.0753], ["C", "8f", 0.201, 0.4155, 0.912], ["C", "8f", 0.2106, 0.4926, 0.0741], ["O", "8f", 0.0597, 0.0657, 0.1872], ["O", "8f", 0.0952, 0.2624, 0.3188], ["O", "8f", 0.1719, 0.7837, 0.2144], ["N", "8f", 0.0595, 0.3078, 0.9948], ["N", "8f", 0.2446, 0.0015, 0.507], ["H", "8f", 0.0589, 0.2493, 0.8475], ["H", "8f", 0.0768, 0.3866, 0.141], ["H", "8f", 0.1396, 0.1113, 0.7119], ["H", "8f", 0.2381, 0.4197, 0.8468], ["H", "8f", 0.2561, 0.2092, 0.7066], ["H", "8f", 0.2542, 0.4364, 0.6389], ["S", "4e", 0, 0.1635, 0.25]], "relaxed_in": "r²SCAN+rVV10", "starting_structure": "a measured one from the Crystallography Open Database"}, "values": {"r²SCAN_gap_without_the_coupling_eV": 1.46, "r²SCAN_gap_with_the_coupling_eV": 1.45, "valence_top_at": "Γ", "conduction_bottom_at": "zone-boundary point k = (0.5, 0.5, −0.5)", "valence_spin_splitting_meV": 0, "valence_spin_splitting_coefficient_α_eV_Å": 0, "conduction_spin_splitting_meV": 0, "conduction_spin_splitting_coefficient_α_eV_Å": 0}, "ground_state": {"method": "r²SCAN+rVV10", "program": "dft", "energy_above_hull_meV_per_atom": 245, "magnetic_order": "none"}, "notes_on_the_results": {"notes": ["Without the coupling, neither edge is a threefold level that lies clear of the other bands, so no split-off energy is given.", "The remaining notes are on the crystal's structure and ground state.", "Its volume ends 5% smaller than in the measured structure from which it began. The calculation leaves out thermal and zero-point expansion."]}, "run_times": {"this_property": ["r²SCAN single point, 2 runs (66 atoms): 8 s (16 k-points) and 17 s (72 k-points) on 16 vCPUs (AMD EPYC).", "r²SCAN single point with band energies, 3 runs (66 atoms, 16 k-points): from 10 s (bands at 17 k-points) to 27 s (bands at 49 k-points) on 16 vCPUs (AMD EPYC), summing to 57 s.", "r²SCAN+SOC single point with band energies (66 atoms, 16 k-points, with a search for the band edges over many further k-points): 34 s on 16 vCPUs (AMD EPYC).", "Together these used 31 vCPU-minutes."]}}